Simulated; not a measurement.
{"defect": "interstitial O", "place": "2.0 Å from the electrode's outer plane at interface 2", "stack": "amorphous HfO₂ and amorphous SiO₂ between TiN(001) electrodes with 1.7 more O per nm²", "series": ["Interstitial O, in a stack of amorphous HfO₂ and amorphous SiO₂ between TiN(001) electrodes with 1.7 more O per nm², by its depth", "Interstitials at interface 2, in a stack of amorphous HfO₂ and amorphous SiO₂ between TiN(001) electrodes with 1.7 more O per nm², by the element"], "model": "The clean cell has 311 atoms and an area of 116 Å², with sides of 10.8 and 10.8 Å. It repeats the electrode and the oxide with no vacuum, so it's a shorted capacitor with two interfaces, whose outer planes of metal are 23.0 Å apart. The amorphous HfO₂ lies at interface 1 and reaches 12.2 Å from it, and the amorphous SiO₂ at interface 2. The electrode is 5 atomic planes of rock-salt TiN(001). It has r²SCAN's lattice. The oxide has 2 O atoms beyond its formula for each interface. So thin a glass lies partly in layers along the electrodes. The clean stack has fields of its own, which a charged defect feels: its bands fall towards the boundary between the oxides from both sides, by about 1.2 eV through the SiO₂. The learned potential PET-MAD melted the oxide and cooled it over 19 ps to its bulk's density, with springs that kept the electrode whole, the silica fully bonded and the layers from mixing. r²SCAN took the lowest of 3 such stacks, tried 56 local disturbances on it (none of the last round lowered it by over 0.06 eV), and relaxed its atoms and period. It is one model, and a real interface has many structures. A barrier comes from a straight line through the oxide's inner potentials, extended towards the metal, though in a glass they can bend. ", "method": "Plane-wave PAW DFT, with waves that fade out about a cutoff of 510 eV and end at 561, a shifted 2×2×1 k-mesh and 0.2 eV of Gaussian smearing, extrapolated to none. The meta-GGA r²SCAN relaxed all the atoms. The screened hybrid HSE06, the meta-GGA LAK and the GGA PBEsol are single points on its structures. Each functional's last run had a search for lower electronic states, and a free spin unless a note says otherwise. A hybrid gives the oxide the widest gap of these, and is the least suited to the metal. The learned potential PET-MAD tried it in 14 voids of this region, and relaxed 27 more starts around the best. r²SCAN relaxed 4 of the resulting forms. Before r²SCAN's lowest form was chosen, another learned potential relaxed 64 distortions of the best so far, and r²SCAN relaxed 1 of the new forms that it gave. The lattice is the clean stack's. Every formation energy includes r²SCAN's step to a 4×4×1 mesh, which is −0.00 eV. The oxide's band edges are its bulk's in the same functional, lined up by the potential at its inner atoms. A glass's lie in the tails of its bands. The cell is neutral, so any charge on the defect comes from the electrodes, whose Fermi level sets it. Every value is for this cell's 8.6 × 10¹³ defects per cm², with no correction to a lone defect. Inside the oxide that density favours smaller charges, lowers a positive defect's levels and raises a negative one's. No value has vibrations or temperature.", "known_errors": "Against 10 measured barriers for electrons, in stacks with stoichiometric interfaces, HSE06 was 1.34 eV off on average (42% of their size), mostly too low. That failed our check, as it did no better between like cases than predicting no change. Against 8 measured barriers for electrons, in stacks with oxidised interfaces, HSE06 was 0.80 eV off on average (25% of their size), mostly too low. That failed our check, as it did no better between like cases than predicting no change. A defect's shift of the barrier had the measured sign in 9 of 9 cases in HSE06, as a median over sites, though 7 of those medians were under 0.1 eV. No formation energy or size of a shift was checked. Where this model's barriers differ from a real gate's, a defect inside the oxide can take another charge there, and its energy differs by about its charge times that. In r²SCAN, doubling the cell's area (at one k-point) lowered the formation energies of charged defects inside the oxide by 0.07 to 0.21 eV in HfO₂ (four cases, averaging 3.5% of their mean size) and by 0.4 to 0.5 eV in SiO₂ (three, 23%). It moved two in amorphous Al₂O₃ by −0.1 and +0.7 eV, the second of which had rebuilt the small cell's glass, and two at an interface by up to 0.06 eV. A harder search, from other random starts, agreed within 0.02 eV in 22 of 23 sampled cases, and lowered one O vacancy in a glass by 1.4 eV (23%). Both used only PET-MAD. Further starts from another learned potential lowered 5 of 50 cases by over 0.1 eV, by a median of 0.4 eV (19%) and up to 4.8, and the method says whether this case had those. No search annealed, so a lower form can still be missed, above all in a glass.", "notes": ["The barrier's shift is this form's, and not the defect's in general. In r²SCAN another form is 0.03 eV higher, and at this cell's density shifts it by +0.17 eV instead of +0.73."], "conventions": "A formation energy exchanges atoms with O₂ molecules. Edges and peaks count from the Fermi level, and the near atoms' places from the defect, with z rising through the oxide from interface 1 to 2. The barrier runs from the Fermi level to the oxide's conduction edge. The bands' shift fades towards a far electrode because the two are shorted. The barrier's shift follows that of the bands back to the nearer interface, and a positive one raises the electrode's effective work function. A peak is one in the density of Kohn–Sham states on the oxide's atoms near the defect, between −5 and +2.8 eV, and isn't a charge transition level. An orbital of both spins that lay wholly on those atoms would count as two states.", "formation_energy_eV": {"HSE06": -2.4, "LAK": -2.76, "r²SCAN": -2.55, "PBEsol": -2.19}, "electron_barrier_of_the_clean_interface_eV": {"HSE06": 3.0, "LAK": 2.54, "r²SCAN": 2.8, "PBEsol": 2.53}, "shift_of_that_barrier_eV": {"HSE06": 0.78, "LAK": 0.75, "r²SCAN": 0.73, "PBEsol": 0.67}, "agreement_of_the_functionals": {"formation_energy": "the same sign in all, with a spread of 0.57 eV, or 23% of its mean size", "shift_of_the_barrier": "the same sign in all, with a spread of 0.11 eV, or 15% of its mean size"}, "relaxed_structure": {"r²SCAN": {"bonds_angstrom": {"O312": {"Ti15": 1.7, "Si281": 1.81}}, "largest_move_of_a_host_atom_angstrom": {"within 5 Å": 0.48, "beyond": 0.2}, "near_atoms_angstrom": {"O312": [0.0, 0.0, 0.0], "Ti15": [0.13, 0.16, 1.69], "Si281": [0.18, 0.36, -1.77], "O292": [-0.54, 1.83, -1.42], "O250": [1.79, 0.17, -1.56], "O276": [-0.73, -0.99, -2.11], "N11": [-1.93, -0.21, 2.07], "N10": [0.58, -1.89, 2.07], "N23": [-0.29, 2.27, 2.08], "N4": [2.22, 0.6, 2.08], "O303": [1.55, 2.73, 0.07], "Si251": [0.37, 3.07, -0.96], "O278": [2.73, -1.78, 0.05], "Ti22": [-1.48, -2.28, 2.18], "Ti14": [2.63, -1.48, 1.85], "O265": [0.4, 0.85, -3.5], "Si253": [3.31, 0.63, -1.46]}}}, "other_minima_without_the_electronic_search": {"r²SCAN": [{"eV_higher": 0.03, "bonded_to": "one Ti"}, {"eV_higher": 0.69, "bonded_to": "two Ti"}]}, "electrons": {"HSE06": {"oxide_edges_nearest_the_defect_in_the_clean_stack_eV": {"valence": -4.48, "conduction": 3.0}, "those_edges_as_the_layer_of_defects_shifts_them_eV": {"valence": -4.08, "conduction": 3.39}, "peaks_that_it_adds_in_that_gap": [{"eV": -3.33, "state": "filled", "states_on_the_near_atoms": 1.7, "mostly_on": ["O312", "O250", "O292", "O265"]}], "bader_electrons_gained_by_the_electrode": -0.88, "bader_charges": {"O312": -1.2, "Ti15": 2.12, "Si281": 3.34}, "their_changes_from_the_clean_stack": {"Ti15": 0.2, "Si281": 0.02}, "spin_on_the_near_atoms_muB": 0.0, "shift_of_the_oxide's_bands_eV_by_distance_from_that_interface": {"5 Å": 0.39, "9 Å": 0.3, "12 Å": 0.11, "15 Å": 0.08, "18 Å": 0.04}}, "LAK": {"oxide_edges_nearest_the_defect_in_the_clean_stack_eV": {"valence": -3.68, "conduction": 2.54}, "those_edges_as_the_layer_of_defects_shifts_them_eV": {"valence": -3.3, "conduction": 2.92}, "peaks_that_it_adds_in_that_gap": [{"eV": -2.62, "state": "filled", "states_on_the_near_atoms": 1.8, "mostly_on": ["O312", "O250", "O292", "O265"]}], "bader_electrons_gained_by_the_electrode": -0.88, "bader_charges": {"O312": -1.21, "Ti15": 2.12, "Si281": 3.39}, "their_changes_from_the_clean_stack": {"Ti15": 0.18, "Si281": 0.01}, "spin_on_the_near_atoms_muB": 0.0, "shift_of_the_oxide's_bands_eV_by_distance_from_that_interface": {"5 Å": 0.38, "9 Å": 0.29, "12 Å": 0.11, "15 Å": 0.08, "18 Å": 0.05}}, "r²SCAN": {"oxide_edges_nearest_the_defect_in_the_clean_stack_eV": {"valence": -3.56, "conduction": 2.8}, "those_edges_as_the_layer_of_defects_shifts_them_eV": {"valence": -3.19, "conduction": 3.17}, "peaks_that_it_adds_in_that_gap": [{"eV": -2.51, "state": "filled", "states_on_the_near_atoms": 1.8, "mostly_on": ["O312", "O250", "O292", "O265"]}], "bader_electrons_gained_by_the_electrode": -0.85, "bader_charges": {"O312": -1.18, "Ti15": 2.06, "Si281": 3.36}, "their_changes_from_the_clean_stack": {"Ti15": 0.18, "Si281": 0.02}, "spin_on_the_near_atoms_muB": 0.0, "shift_of_the_oxide's_bands_eV_by_distance_from_that_interface": {"5 Å": 0.37, "9 Å": 0.28, "12 Å": 0.1, "15 Å": 0.07, "18 Å": 0.05}}, "PBEsol": {"oxide_edges_nearest_the_defect_in_the_clean_stack_eV": {"valence": -3.11, "conduction": 2.52}, "those_edges_as_the_layer_of_defects_shifts_them_eV": {"valence": -2.77, "conduction": 2.86}, "peaks_that_it_adds_in_that_gap": [{"eV": -2.16, "state": "filled", "states_on_the_near_atoms": 1.7, "mostly_on": ["O312", "O292", "O250", "O265"]}], "bader_electrons_gained_by_the_electrode": -0.79, "bader_charges": {"O312": -1.13, "Ti15": 1.95, "Si281": 3.27}, "their_changes_from_the_clean_stack": {"Ti15": 0.18, "Si281": 0.02}, "spin_on_the_near_atoms_muB": 0.0, "shift_of_the_oxide's_bands_eV_by_distance_from_that_interface": {"5 Å": 0.34, "9 Å": 0.25, "12 Å": 0.08, "15 Å": 0.06, "18 Å": 0.04}}}, "run_times": ["survey of an interstitial's places with the learned potential PET-MAD (312 atoms): 144 s on 16 vCPUs (AMD EPYC).", "search of the defect's forms with the learned potential PET-MAD (312 atoms): 648 s on 16 vCPUs (AMD EPYC).", "relaxation with r²SCAN, 6 runs (311 to 312 atoms): 142 to 703 s each on 16 vCPUs (AMD EPYC).", "single point with r²SCAN, 4 runs (311 to 312 atoms): 472 to 1,426 s each on 32 vCPUs (AMD EPYC).", "relaxations with a learned potential, and not DFT (312 atoms): 13 s on one shared H100.", "single point with HSE06 (311 atoms): 339 s on one H100.", "single point with HSE06 (312 atoms): 364 s on one H200.", "single point with LAK, 2 runs (311 to 312 atoms): 738 to 1,499 s each on 32 vCPUs (AMD EPYC).", "single point with PBEsol, 2 runs (311 to 312 atoms): 500 to 1,015 s each on 32 vCPUs (AMD EPYC)."]}